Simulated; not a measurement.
{"formula": "Ni2Si(P2O7)2", "space_group": "C2/c", "property": "surface energy and band edges", "of": {"face": "(0 0 1)", "termination": "O, with O at 0.31 Å and P at 0.78 Å beneath it as cut"}, "method": {"name": "r²SCAN+U (U = 2.4 eV on Ni) on a slab, with HSE06 for the band edges that are marked so", "program": "dft", "known_error": "Magnets with a gap are untested, and on ten faces of other crystals ionisation energies were on average 0.8 eV too low in r²SCAN and 0.4 eV off in HSE06, and up to 1.7 and 1.1 too low. No slab in those tests had a U."}, "notes": ["The cut parts groups that share a corner in the crystal, and leaves the bridging O on only one of them. Such a face may bond again in a way that wasn't found, and lie much lower.", "The slab was started in the crystal's magnetic order, and no other was tried at the face.", "The band edges are the crystal's own, and leave out the face's states in the gap.", "The moments are sizes, for each element's outermost atoms, however deep those lie. Each is within a sphere whose radius is about 0.4 of its atom's shortest bond, so a change in that bond at the face changes the value by that alone.", "The cut breaks 4.8 Ni–O (2.15 Å) and 4.8 P–O (1.59 Å) bonds per nm², for the two new faces together.", "With a U, the d or f electrons at a face may have several states, and no other was sought.", "The slab is bare and stoichiometric. A learned potential (PET-OMat) chose its cut and starting positions, from which r²SCAN+U relaxed it, with its middle held. A reconstruction may have been missed.", "The remaining notes are on the crystal's structure and ground state.", "In our tests on oxides of divalent Mn or Ni, the gap in r²SCAN with a U was mostly too narrow, by up to 1.8 eV.", "r²SCAN+U can choose the wrong magnetic order, or give one to a crystal that really has none."], "caution": "Some of these results are doubtful; see the notes after them.", "values": {"surface_energy_J_per_m2": 1.04, "ionisation_energy_eV": 9.64, "electron_affinity_eV": 5.18, "ionisation_energy_hse06_eV": 10.43, "electron_affinity_hse06_eV": 4.68, "gap_at_face_eV": 2.82, "filled_surface_states_above_valence_top_eV": 1.64, "tensile_surface_stress_averaged_over_directions_N_per_m": -1.9, "outer_atoms_move_out_from_slab_middle_A": {"O": -0.07}, "moment_within_spheres_of_topmost_atoms_μB": {"Ni": 1.69}, "their_moment_within_spheres_in_the_crystal_μB": {"Ni": 1.73}}, "structure": {"cell": {"a": 16.93, "b": 4.91, "c": 12.22, "beta": 103.63}, "sites": [["Ni", "8f", 0.2476, 0.1498, 0.129], ["Si", "4e", 0, 0.8385, 0.25], ["P", "8f", 0.1267, 0.3683, 0.6365], ["P", "8f", 0.1365, 0.1663, 0.4158], ["O", "8f", 0.0456, 0.353, 0.6776], ["O", "8f", 0.0642, 0.0299, 0.3318], ["O", "8f", 0.0955, 0.2172, 0.5186], ["O", "8f", 0.1442, 0.3404, 0.1201], ["O", "8f", 0.1544, 0.4305, 0.3678], ["O", "8f", 0.1946, 0.1968, 0.7073], ["O", "8f", 0.2056, 0.0318, 0.9553]], "relaxed_in": "r²SCAN+U (U = 2.4 eV on Ni)", "starting_structure": "a measured one from the Crystallography Open Database", "slab": {"atoms": 84, "thickness_A": 23.8, "surface_cell": {"a": 4.91, "b": 8.81, "gamma": 106.2}}}, "ground_state": {"method": "r²SCAN+U", "program": "dft", "energy_above_hull_meV_per_atom": 1, "magnetic_order": "antiferromagnetic"}, "notes_on_the_results": {"notes": ["Relaxing moves P atoms by up to 1.3 Å, so the values are of a face that has rearranged, and may no longer end as it was cut.", "The surface energy isn't converged with thickness, or else the two slabs' spins or orbitals are in different states: a thinner slab gives 1.21 J/m².", "The face's states suggest that broken P–O bonds are left dangling, and a face that rebonds can have a far lower energy and other band edges.", "The surface stress isn't converged with thickness: a thinner slab gives -1.2 N/m."]}, "run_times": {"this_property": ["The learned potential PET-OMat, first guess at the structure, which DFT may not use (42 atoms): 16 s on 4 vCPUs (Intel Xeon).", "The learned potential PET-OMat, screening and relaxations of candidate slabs, 4 runs: from 4.1 min (at most 96 atoms, 1 face) to 15 min (at most 200 atoms, 8 faces) on 16 vCPUs (AMD EPYC), summing to 30 min.", "r²SCAN+U relaxation in a fixed cell, 6 runs (spin-polarised, cell with vacuum): from 62 s (42 atoms, 8 k-points, 7 steps) to 17 min (210 atoms, 4 k-points, 11 steps) on 16 vCPUs (Intel Xeon), summing to 31 min.", "r²SCAN+U single point, 11 runs (spin-polarised): from 23 s (42 atoms, 6 k-points, cell with vacuum) to 5.8 min (126 atoms, 12 k-points, cell with vacuum) on 16 vCPUs (Intel Xeon), summing to 21 min.", "r²SCAN+U single point with band energies, 5 runs (spin-polarised): from 16 s (42 atoms, 15 k-points, bands at 1 k-point) to 14 min (210 atoms, 6 k-points, bands at 17 k-points, cell with vacuum) on 16 vCPUs (Intel Xeon), summing to 25 min.", "HSE06 single point with band energies (42 atoms, 15 k-points, bands at 1 k-point, spin-polarised): 95 s on 16 vCPUs (AMD EPYC).", "HSE06 single point, 2 runs (spin-polarised, cell with vacuum): 1.8 min (42 atoms, 6 k-points) and 8.4 min (84 atoms, 4 k-points) on 16 vCPUs (Intel Xeon).", "Together these used 32 vCPU-hours.", "These runs were for 3 cuts of its faces together."]}}